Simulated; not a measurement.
{"formula": "MnCl2·4H2O", "space_group": "P2_1/c", "property": "effective masses", "method": {"name": "r²SCAN+U+rVV10 without spin–orbit coupling or phonons, as the bare bands' conductivity masses, averaged over each edge's carriers at 300 K", "program": "The DFT code and BoltzTraP2 26.3.1", "known_error": "We have no test on magnets or on crystals of molecules or on bands as narrow as its holes', whose masses depend strongly on the functional and the U, and whose real carriers often hop as small polarons."}, "notes": ["A carrier's mass is the harmonic mean over directions.", "The distance to the next band is the least at one k-point, among the states within 0.1 eV of the edge.", "The moments are held in their order, which a real crystal may have lost at 300 K. Another order, even of nearly the same energy, can halve or double a heavy mass.", "Values are capped at 50 mₑ. A heavier mass is only rough, and the interpolation's noise can make it far too light.", "These masses can depend strongly on the U, and with the same U two codes differed by a quarter in one of our tests. Real carriers in such a crystal may hop as small polarons, which are left out.", "Coordinates of k are in the reciprocal axes of the conventional cell.", "The remaining notes are on the crystal's structure and ground state.", "In our tests on oxides of divalent Mn or Ni, the gap in r²SCAN with a U was mostly too narrow, by up to 1.8 eV.", "r²SCAN+U+rVV10 can choose the wrong magnetic order, or give one to a crystal that really has none."], "caution": "The crystal's structure or ground state is in some doubt; see the notes after the results.", "structure": {"cell": {"a": 6.049, "b": 9.28, "c": 11.684, "beta": 110.83}, "sites": [["Mn", "4e", 0.2494, 0.1683, 0.2375], ["O", "4e", 0.044, 0.6155, 0.1965], ["O", "4e", 0.1687, 0.5339, 0.6374], ["O", "4e", 0.4808, 0.729, 0.3395], ["O", "4e", 0.5023, 0.5291, 0.1292], ["H", "4e", 0.0141, 0.6493, 0.1126], ["H", "4e", 0.068, 0.512, 0.1913], ["H", "4e", 0.0118, 0.5736, 0.5965], ["H", "4e", 0.2785, 0.5801, 0.6049], ["H", "4e", 0.321, 0.6925, 0.2938], ["H", "4e", 0.3682, 0.5562, 0.0575], ["H", "4e", 0.4811, 0.1957, 0.0758], ["H", "4e", 0.5028, 0.0758, 0.6391], ["Cl", "4e", 0.0346, 0.6897, 0.9365], ["Cl", "4e", 0.3513, 0.1314, 0.8887]], "relaxed_in": "r²SCAN+U+rVV10 (U = 1.7 eV on Mn)", "starting_structure": "a measured one from the Crystallography Open Database"}, "values": {"electron_mass_mₑ": 0.43, "electron_masses_by_direction_mₑ": {"at 6° from the normal to the ab plane": 0.42, "at 6° from a": 0.43, "along b": 0.44}, "electron_density_of_states_mass_mₑ": 0.43, "effective_density_of_conduction_states_at_300_K_per_cm3": 7e+18, "conduction_bottom_at": "Γ", "distance_to_the_next_conduction_band_of_its_spin_eV": 0.75, "hole_mass_mₑ": "over 50", "hole_masses_by_direction_mₑ": {"along b": 45, "at 4° from a": "over 50", "at 4° from the normal to the ab plane": "over 50"}, "hole_density_of_states_mass_mₑ": 23, "effective_density_of_valence_states_at_300_K_per_cm3": 2.8e+21, "valence_top_at": "zone-boundary point k = (0.5, 0, 0)", "distance_to_the_next_valence_band_of_its_spin_eV": 0.0}, "ground_state": {"method": "r²SCAN+U+rVV10", "program": "dft", "energy_above_hull_meV_per_atom": 0, "magnetic_order": "antiferromagnetic", "kind_of_order_is_decided_in_this_method": false}, "notes_on_the_results": {"notes": ["Holes, whose edge lies at the zone-boundary point k = (0.5, 0, 0): 45.2 mₑ along b, 170 at 4° from a and 740 at 4° from the normal to the ab plane, with a harmonic mean of 100. Their density-of-states mass, with all bands and valleys, is 23.0 mₑ. At the edge's own wavevector, the next band of its spin lies 0.01 eV lower. Among the states within 0.1 eV of the edge, that vertical distance falls to zero.", "The remaining notes are on the crystal's structure and ground state.", "Its volume ends 6% smaller than in the measured structure from which it began. The calculation leaves out thermal and zero-point expansion.", "The magnetic order is undecided, since the lowest states are too close to rank with confidence.", "The gap depends on the order: in r²SCAN+U+rVV10 and on the same k-points, another state, with a net moment of 2.5 μB per formula unit, has a gap that is 0.19 eV narrower."]}, "run_times": {"this_property": ["r²SCAN+U+rVV10 single point with band energies, 7 runs (60 atoms, 60 k-points, spin-polarised): from 74 s (bands at 5 k-points) to 7.5 min (bands at 320 k-points) on 16 vCPUs (Intel Xeon), summing to 24 min.", "BoltzTraP2, band interpolation and Boltzmann transport (60 atoms, 10 bands, 222 irreducible k-points): 20 s on 4 vCPUs (Intel Xeon).", "Together these used 6.5 vCPU-hours."]}}